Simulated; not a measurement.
{"formula": "KGaTe3", "space_group": "P1", "property": "electric field gradients and quadrupole couplings", "method": {"name": "r²SCAN+rVV10", "program": "dft", "known_error": "In our tests on 74 crystals, 83 quadrupole couplings of various elements lay typically 10% from the measured ones, and within 25% four times in five, though small ones can be far off."}, "notes": ["The gradients are for atoms at rest. Vzz is the tensor's principal value of largest size. A coupling is the size of eQVzz/h, for the isotope's tabulated quadrupole moment Q (Stone, IAEA, INDC(NDS)-0833, 2021). A site's number counts its element's sites in the structure's order.", "Spin–orbit coupling is left out, which can move the gradients at and beside Te. In our tests it moved some heavy elements' by next to nothing, and Bi's in Bi₂Se₃ by over half.", "The remaining notes are on the crystal's structure and ground state.", "The gap in r²SCAN+rVV10 is typically 20 to 30% too narrow, by our tests."], "caution": "Some of these results are doubtful; see the notes after them.", "values": {"sites": {"K1": {"Vzz_1e21_V_per_m2": 0.83, "asymmetry": 0.81, "isotope": "39K", "quadrupole_coupling_size_MHz": 1.21, "highest_NQR_line_MHz": 0.67}, "K2": {"Vzz_1e21_V_per_m2": -0.98, "asymmetry": 0.91, "isotope": "39K", "quadrupole_coupling_size_MHz": 1.43, "highest_NQR_line_MHz": 0.808}, "Ga1": {"Vzz_1e21_V_per_m2": 2.69, "asymmetry": 0.85, "Vzz_axis": "at 86° to its shortest bond (to Te)", "isotope": "69Ga", "quadrupole_coupling_size_MHz": 11.1, "highest_NQR_line_MHz": 6.19}, "Ga2": {"Vzz_1e21_V_per_m2": -0.82, "asymmetry": 0.53, "Vzz_axis": "at 27° to its shortest bond (to Te)", "isotope": "69Ga", "quadrupole_coupling_size_MHz": 3.39, "highest_NQR_line_MHz": 1.77}, "Te1": {"Vzz_1e21_V_per_m2": -38.4, "asymmetry": 0.32}, "Te2": {"Vzz_1e21_V_per_m2": 62.3, "asymmetry": 0.92}, "Te3": {"Vzz_1e21_V_per_m2": -38.2, "asymmetry": 0.23}, "Te4": {"Vzz_1e21_V_per_m2": 67.2, "asymmetry": 0.89}, "Te5": {"Vzz_1e21_V_per_m2": 68.9, "asymmetry": 0.89}, "Te6": {"Vzz_1e21_V_per_m2": 69.2, "asymmetry": 0.78}}}, "structure": {"cell": {"a": 7.352, "b": 7.879, "c": 7.809, "alpha": 60.1, "beta": 75.02, "gamma": 86.83}, "sites": [["K", "1a", 0, 0, 0], ["K", "1a", 0.3565, 0.6208, 0.7067], ["Ga", "1a", 0.3511, 0.2445, 0.3665], ["Ga", "1a", 0.8267, 0.2677, 0.4543], ["Te", "1a", 0.0658, 1.0082, 0.4591], ["Te", "1a", 0.2819, 0.6125, 0.2565], ["Te", "1a", 0.4936, 0.0895, 0.6822], ["Te", "1a", 0.609, 0.2741, 0.0442], ["Te", "1a", 0.8433, 0.5176, 0.0696], ["Te", "1a", 0.9486, 0.4897, 0.5703]], "relaxed_in": "r²SCAN+rVV10", "starting_structure": "a calculated one from the Alexandria database"}, "ground_state": {"method": "r²SCAN+rVV10", "program": "dft", "energy_above_hull_meV_per_atom": 48, "magnetic_order": "none"}, "notes_on_the_results": {"notes": ["By Löwdin's projections, Ga1's p orbital along the axis of Vzz holds 0.62 electrons, and the two across it 0.65 each on average; Ga2's p orbital along the axis of Vzz holds 0.65 electrons, and the two across it 0.64 each on average. These counts move charge from anions to cations, so they compare only between sites with like neighbours, and to about 0.03 electron. In our tests an imbalance of under 0.2 electron followed the gradient poorly.", "Where the asymmetry is near 1, Vzz's sign and axis say little."]}, "run_times": {"this_property": ["r²SCAN+rVV10 single point with electric field gradients (10 atoms, 120 k-points): 26 s on 16 vCPUs (Intel Xeon).", "r²SCAN+rVV10 single point (10 atoms, 120 k-points): 26 s on 16 vCPUs (AMD EPYC).", "Together these used 14 vCPU-minutes."]}}